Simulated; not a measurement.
{"formula": "NbMnRuSi", "space_group": "F-43m", "property": "plasma frequency and Fermi velocity", "method": {"name": "r²SCAN", "program": "The DFT code and BoltzTraP2 26.3.1", "known_error": "In our tests on 28 metals, its plasma frequencies missed the measured ones by 13% in the median and were mostly too high, most of all in the magnets Fe and FeSn, at 1.7 and 2.6 times the measured."}, "notes": ["BoltzTraP2 interpolated the bands from 145 irreducible k-points. The sums over the Fermi surface are at 300 K, without spin–orbit coupling. The plasma frequency is Drude's, unscreened. All electrons are taken to have one mean free path λ, which isn't calculated. Correlations that make electrons heavier are left out."], "caution": "Some of these results are doubtful; see the notes after them.", "structure": {"cell": {"a": 5.969}, "sites": [["Nb", "4a", 0, 0, 0], ["Mn", "4c", 0.25, 0.25, 0.25], ["Ru", "4d", 0.75, 0.75, 0.75], ["Si", "4b", 0.5, 0.5, 0.5]], "relaxed_in": "r²SCAN", "starting_structure": "a calculated one from the Open Quantum Materials Database"}, "values": {"plasma_frequency_eV": 1.1, "rms_fermi_velocity_1e5_m_per_s": 3.27, "resistivity_times_mean_free_path_1e-16_ohm_m2": 142}, "ground_state": {"method": "r²SCAN", "program": "dft", "energy_above_hull_meV_per_atom": 129, "magnetic_order": "none"}, "notes_on_the_results": {"notes": ["On their own k-mesh, these sums have 0.058 states per eV and atom at the Fermi level.", "In this method it has few carriers, whose number rests on a slight overlap of the bands, so these figures are only rough."]}, "run_times": {"this_property": ["r²SCAN single point with band energies, 3 runs (4 atoms, 1,024 k-points): from 4 s (bands at 56 k-points) to 10 s (bands at 320 k-points) on 4 vCPUs (AMD EPYC), summing to 19 s.", "BoltzTraP2, band interpolation and Boltzmann transport, 2 runs (4 atoms, 4 bands): 6 s (56 irreducible k-points) and 7 s (145 irreducible k-points) on 4 vCPUs (Intel Xeon).", "Together these used 2.1 vCPU-minutes."]}}